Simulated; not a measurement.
{"formula": "Lu2Sc3S6", "space_group": "C2/m", "property": "relaxed structure and formation energy", "method": {"name": "r²SCAN", "program": "dft", "known_error": "On compounds other than oxides and halides in our tests, it missed measured formation enthalpies by 0.06 eV per atom and volumes by 1.6% on average. Its competing phases and elements may have used any of our builds. Put on one zero, their energies agreed within 0.13 meV per atom in nine of ten, but about one magnetic run in fifty ended in another state."}, "notes": ["A learned potential took the relaxation's first steps, and DFT finished it. No distortion of lower symmetry was looked for, except any that an order of spins or orbitals brings, so the crystal may be unstable against one.", "The hull is built from a list of measured and predicted phases of these elements, in the same method. Most of those were relaxed by a learned potential and then loosely by DFT, which in a few left the potential's cell as it was.", "In our tests the cohesive energies of 22 transition metals missed by 0.4 eV per atom on average, and a compound carries its elements' errors in proportion.", "The states at the Fermi level are averaged over about 0.1 eV.", "A label such as Sc1 counts that element's sites, in the structure's order.", "The formation energy is relative to hcp Lu (ferromagnetic in r²SCAN, unlike the real metal; the moments lower that metal by about 25 meV per Lu atom), hcp Sc (ferromagnetic in r²SCAN, unlike the real metal; the moments lower that metal by about 40 meV per Sc atom) and orthorhombic S₈.", "Our list of phases has no other structure of this formula, so none was compared."], "values": {"formation_energy_eV_per_atom": -2.228, "energy_above_hull_meV_per_atom": 0, "cohesive_energy_eV_per_atom": 5.73, "band_gap_eV": 0.0, "states_at_fermi_level_per_eV_per_atom": 0.42, "unenhanced_sommerfeld_coefficient_mJ_per_K2_per_mol_of_atoms": 0.99, "density_g_per_cm3": 5.14, "volume_Å3_per_atom": 19.9, "magnetic_order": "none", "dimensions_of_bonding": 3, "is_polar": false, "nearest_neighbours_Å": {"Sc–S": 2.58, "Lu–S": 2.64}, "neighbours": {"Lu": "6 S (2 at 2.64 and 4 at 2.66 Å) [LuS₆ octahedron]", "Sc1": "6 S (4 at 2.60 and 2 at 2.63 Å) [ScS₆ octahedron]", "Sc2": "6 S (2 at 2.58, 2 at 2.61 and 2 at 2.63 Å) [ScS₆ octahedron]", "S1": "3 Sc (2 at 2.58 and 1 at 2.63 Å) and 2 Lu at 2.64 Å", "S2": "3 Sc (1 at 2.60, 1 at 2.61 and 1 at 2.63 Å) and 2 Lu at 2.66 Å"}, "shortest_distances_of_other_pairs_Å": {"Sc–Sc": 3.62, "Lu–Lu": 3.69, "Lu–Sc": 3.73}, "lowest_mixture_of_other_formulas": [{"formula": "Lu3Sc2S6", "space_group": "C2/m", "share_of_atoms": 0.667, "formation_energy_eV_per_atom": -2.227, "structure_is_by_analogy": true}, {"formula": "Sc5S6", "space_group": "C2/m", "share_of_atoms": 0.333, "formation_energy_eV_per_atom": -2.213, "structure_is_from": "Alexandria"}], "energy_above_that_mixture_meV_per_atom": -6}, "structure": {"cell": {"a": 6.433, "b": 11.117, "c": 6.487, "beta": 109.3}, "sites": [["Lu", "4g", 0, 0.1661, 0], ["Sc", "2c", 0, 0, 0.5], ["Sc", "4h", 0, 0.3372, 0.5], ["S", "4i", 0.2531, 0, 0.2534], ["S", "8j", 0.2472, 0.1668, 0.7421]], "relaxed_in": "r²SCAN", "before_relaxation": {"source": "a guess, made by putting other elements into another crystal's structure, and relaxing or resizing it with learned potentials", "space_group": "C2/m", "cell": {"a": 6.449, "b": 11.143, "c": 6.508, "beta": 109.26}, "sites": [["Lu", "4g", 0, 0.1664, 0], ["Sc", "2c", 0, 0, 0.5], ["Sc", "4h", 0, 0.3344, 0.5], ["S", "4i", 0.2537, 0, 0.2559], ["S", "8j", 0.2487, 0.166, 0.7441]]}}, "notes_on_the_results": {"notes": ["Through its 6 S, Lu shares edges with 3 Lu and 6 Sc, and corners with 6 Sc. Through its 6 S, each Sc shares edges with 4 Lu and 6 Sc, and corners with 4 Lu.", "The relaxed crystal is itself among the listed phases, one built by analogy with a form of Tm₂Sc₃S₆.", "No lower state came from starting with parallel or opposed spins."]}, "run_times": {"relaxation_and_ground_state": ["The learned potential PET-MAD, first guess at the structure, which DFT may not use (11 atoms): 12 s on 4 vCPUs (AMD EPYC).", "r²SCAN single point, 4 runs (11 atoms): from 19 s (192 k-points, light settings) to 25 s (160 k-points, light settings) on 4 vCPUs (Intel Xeon), summing to 86 s.", "r²SCAN single point, 9 runs: from 10 s (11 atoms, 160 k-points, spin-polarised, light settings) to 30 s (11 atoms, 8×8×8 k-mesh) on 16 vCPUs (Intel Xeon), summing to 2.6 min.", "r²SCAN relaxation (11 atoms, 192 k-points, 5 steps): 10 s on 16 vCPUs (AMD EPYC).", "r²SCAN single point with band energies (11 atoms, 6×6×6 k-mesh, bands at 282 k-points): 16 s on 16 vCPUs (Intel Xeon).", "Together these used 55 vCPU-minutes."]}}